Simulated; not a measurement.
{"material": "amorphous HfSiO₄ on SiGe", "family": "amorphous insulators on silicon, germanium and other cubic channels", "design": {"channel": "SiGe", "host": "Si", "guest": "Hf", "share": 0.5, "nitrogen": 0}, "what": "one periodic stack of amorphous HfSiO₄ and SiGe(001), with two interfaces", "formula": "Hf21Ge44O100Si65", "method": "A stack is periodic, with two abrupt interfaces on SiGe(001), and has no native oxide, interlayer, hydrogen or fixed charge. The insulator has just enough extra anions to take the electrons of the faces' cut bonds. The channel is an unstrained, ordered cell of eight atoms, and not a random alloy. The insulator was melted and quenched between the faces by the learned potential PET-MAD, with every mass set to 25 u, under restraints that keep the channel whole, its back bonds free of anions, the anions apart and the film unpolarised. Then r²SCAN relaxed it for up to about eight steps at one k-point, with the channel's inner planes held, and lined up the two sides by the potentials at their atoms. The insulator's edges are medians over 6 cells of the glass alone, which PET-MAD quenched and r²SCAN relaxed. They are from PBE0 with 1/ε∞ of exact exchange, in one snapshot of PET-MAD's zero-point and 300 K vibrations. The channel's edges are HSE06's at r²SCAN's lattice, with the valence edge raised as spin–orbit coupling raises r²SCAN's. The code is our DFT code, but for the channel's lattice and spin–orbit shift and the glass's ε∞, which are VASP's.", "check_against_measurements": {"summary": "This method failed its check, against internal photoemission from one group on 12 channels and photoemission from seven groups on silicon. Between channels, a change in the insulator's conduction edge over the channel's valence edge was 0.68 eV off (root mean square), where 0.5 was allowed and predicting no change gives 0.70. A change of insulator was 0.69 eV off for electrons, against 0.64, and 0.87 for holes, against 0.92. Without silica, both were about twice as far off as predicting no change. Against internal photoemission, the conduction edges of insulators other than silica lay 0.5 eV too low on silicon, on average, and 0.5 eV too high on germanium. Barriers for holes were 0.7 eV too high on average, and Al₂O₃'s and HfO₂'s on silicon 0.9 to 2.3 eV too high. Nine of the alloy channels weren't compared, SiGe among them. The channel's gap, which the barrier for electrons subtracts, is unchecked, as are the density, the permittivity and the bonds.", "properties": {}}, "caveats": ["The potential feels no long-range field, and it sets where the ions near the interface end up, and so the interface's dipole. Melting eight pairs again in r²SCAN moved their mean barriers by up to 0.7 eV, and the standard errors leave that out.", "A stack has a gap if r²SCAN gives it over 0.3 eV at its one k-point. The others are averaged in, and the mean is unsound if they are the majority.", "By our own rule, a cell is partly crystallised if its cations' strongest Bragg peak is over half a perfect crystal's. Glassy ones have 0.15 to 0.4 of it, and some lie between.", "The hybrid's gaps of these glasses can miss those of real films by about 2 eV either way. Silica's is 9.9 eV against a measured 8.9 (Afanas'ev and Stesmans, 2000)."], "this_stack": {"electron_barrier_ev": 2.852, "hole_barrier_ev": 3.828, "r2scan_gap_at_one_k_point_ev": 0.358}, "mean_of_all_stacks": {"electron_barrier_ev": 2.623, "hole_barrier_ev": 4.057, "percent_with_a_gap": 90.0}, "partly_crystallised": false, "strongest_bragg_peak_of_the_cations": 0.204, "mean_atom_of_the_channel_faces": {"bonds_to_insulator_anions": 2.0, "bonds_to_insulator_cations": 0.0, "bonds_along_the_face": 0.0, "share_with_under_four_bonds": 0.062}, "largest_force_left_ev_angstrom": 0.056, "quench_ps": 13.8, "structure_from_learned_potential": {"lattice_angstrom": [[11.106, 0.0, 0.0], [0.0, 11.106, 0.0], [0.0, 0.0, 33.042]], "sites_fractional": [["Si", 0.9749, 0.9623, 0.4275], ["Ge", 0.2813, 0.288, 0.4208], ["Si", 0.9756, 0.5089, 0.4163], ["Ge", 0.2671, 0.759, 0.4064], ["Si", 0.4671, 0.9837, 0.4134], ["Ge", 0.785, 0.2739, 0.4246], ["Si", 0.4853, 0.5043, 0.4215], ["Ge", 0.7444, 0.7574, 0.4293], ["Si", 0.1218, 0.3883, 0.3808], ["Ge", 0.3756, 0.1371, 0.3754], ["Si", 0.1111, 0.8784, 0.3776], ["Ge", 0.3886, 0.618, 0.3704], ["Si", 0.6235, 0.38, 0.3832], ["Ge", 0.8907, 0.1214, 0.3833], ["Si", 0.6248, 0.8783, 0.3797], ["Ge", 0.8619, 0.6407, 0.376], ["Si", 0.0083, 0.2511, 0.3388], ["Ge", 0.2426, 0.0044, 0.3366], ["Si", 0.9997, 0.7502, 0.3353], ["Ge", 0.2458, 0.4987, 0.3348], ["Si", 0.5093, 0.2555, 0.3369], ["Ge", 0.7515, 0.0055, 0.3388], ["Si", 0.5105, 0.7555, 0.3349], ["Ge", 0.7445, 0.5003, 0.3371], ["Si", 0.1223, 0.125, 0.2941], ["Ge", 0.3778, 0.375, 0.2941], ["Si", 0.1223, 0.625, 0.2941], ["Ge", 0.3778, 0.875, 0.2941], ["Si", 0.6223, 0.125, 0.2941], ["Ge", 0.8778, 0.375, 0.2941], ["Si", 0.6223, 0.625, 0.2941], ["Ge", 0.8778, 0.875, 0.2941], ["Si", 0.0027, 0.0, 0.2521], ["Ge", 0.2472, 0.25, 0.2521], ["Si", 0.0027, 0.5, 0.2521], ["Ge", 0.2472, 0.75, 0.2521], ["Si", 0.5027, 0.0, 0.2521], ["Ge", 0.7472, 0.25, 0.2521], ["Si", 0.5027, 0.5, 0.2521], ["Ge", 0.7472, 0.75, 0.2521], ["Si", 0.1223, 0.375, 0.2101], ["Ge", 0.3778, 0.125, 0.2101], ["Si", 0.1223, 0.875, 0.2101], ["Ge", 0.3778, 0.625, 0.2101], ["Si", 0.6223, 0.375, 0.2101], ["Ge", 0.8778, 0.125, 0.2101], ["Si", 0.6223, 0.875, 0.2101], ["Ge", 0.8778, 0.625, 0.2101], ["Si", 0.0027, 0.25, 0.1681], ["Ge", 0.2472, 0.0, 0.1681], ["Si", 0.0027, 0.75, 0.1681], ["Ge", 0.2472, 0.5, 0.1681], ["Si", 0.5027, 0.25, 0.1681], ["Ge", 0.7472, 0.0, 0.1681], ["Si", 0.5027, 0.75, 0.1681], ["Ge", 0.7472, 0.5, 0.1681], ["Si", 0.1223, 0.125, 0.126], ["Ge", 0.3778, 0.375, 0.126], ["Si", 0.1223, 0.625, 0.126], ["Ge", 0.3778, 0.875, 0.126], ["Si", 0.6223, 0.125, 0.126], ["Ge", 0.8778, 0.375, 0.126], ["Si", 0.6223, 0.625, 0.126], ["Ge", 0.8778, 0.875, 0.126], ["Si", 0.002, 0.0037, 0.0849], ["Ge", 0.2561, 0.241, 0.0837], ["Si", 0.0043, 0.4997, 0.0835], ["Ge", 0.2511, 0.7452, 0.0848], ["Si", 0.5044, 0.9976, 0.0801], ["Ge", 0.7482, 0.2455, 0.0825], ["Si", 0.5012, 0.5005, 0.0864], ["Ge", 0.7479, 0.7493, 0.0843], ["Si", 0.1359, 0.3758, 0.0451], ["Ge", 0.3807, 0.1205, 0.0346], ["Si", 0.1244, 0.8753, 0.0461], ["Ge", 0.407, 0.6471, 0.045], ["Si", 0.6079, 0.367, 0.0446], ["Ge", 0.8916, 0.1328, 0.0398], ["Si", 0.6209, 0.8605, 0.0387], ["Ge", 0.8815, 0.6291, 0.0421], ["Si", 0.0453, 0.2415, 0.0], ["Ge", 0.2222, 0.0027, 0.9952], ["Si", 0.0023, 0.7661, 0.0017], ["Ge", 0.2825, 0.5002, 0.0097], ["Si", 0.4744, 0.2797, 0.9944], ["Ge", 0.7814, 0.9713, 0.0048], ["Si", 0.5577, 0.735, 0.9819], ["Ge", 0.721, 0.5137, 0.0098], ["O", 0.3137, 0.8159, 0.8793], ["O", 0.211, 0.2802, 0.544], ["O", 0.8731, 0.4043, 0.8984], ["O", 0.1429, 0.0667, 0.5535], ["O", 0.4428, 0.8229, 0.6988], ["O", 0.463, 0.0432, 0.4583], ["Hf", 0.915, 0.5136, 0.7897], ["Hf", 0.7091, 0.1081, 0.6566], ["Si", 0.3131, 0.4635, 0.7027], ["O", 0.425, 0.7537, 0.9612], ["O", 0.9364, 0.961, 0.7975], ["O", 0.3867, 0.0666, 0.7993], ["O", 0.0161, 0.5854, 0.4545], ["Si", 0.0118, 0.9858, 0.6962], ["O", 0.0854, 0.4265, 0.8028], ["O", 0.0727, 0.8345, 0.8705], ["O", 0.4251, 0.3227, 0.5165], ["Hf", 0.0546, 0.8306, 0.8122], ["O", 0.8147, 0.2292, 0.9511], ["Hf", 0.7843, 0.6532, 0.5828], ["O", 0.579, 0.6342, 0.715], ["O", 0.7288, 0.016, 0.957], ["Hf", 0.9987, 0.8832, 0.9215], ["O", 0.7048, 0.2563, 0.6273], ["O", 0.6399, 0.797, 0.8736], ["Si", 0.8031, 0.103, 0.9262], ["O", 0.9343, 0.0473, 0.9165], ["O", 0.7268, 0.5965, 0.9022], ["O", 0.9047, 0.6641, 0.5421], ["O", 0.4587, 0.0615, 0.8869], ["O", 0.7536, 0.2922, 0.5516], ["O", 0.2178, 0.3908, 0.6744], ["O", 0.4325, 0.6857, 0.7679], ["O", 0.9701, 0.2274, 0.8362], ["O", 0.2228, 0.8946, 0.8024], ["O", 0.5562, 0.4326, 0.7739], ["Hf", 0.94, 0.1658, 0.784], ["O", 0.802, 0.184, 0.7001], ["Hf", 0.5407, 0.6915, 0.5097], ["O", 0.3676, 0.3783, 0.9786], ["O", 0.6549, 0.7254, 0.5534], ["O", 0.69, 0.3869, 0.7096], ["Si", 0.4894, 0.9605, 0.7053], ["O", 0.8867, 0.3965, 0.4242], ["Hf", 0.5586, 0.2037, 0.8952], ["O", 0.6871, 0.7779, 0.7938], ["Si", 0.4675, 0.4206, 0.551], ["O", 0.0728, 0.7381, 0.9585], ["O", 0.9605, 0.9102, 0.5716], ["O", 0.3765, 0.0947, 0.5265], ["Hf", 0.0231, 0.5599, 0.5156], ["O", 0.3673, 0.6904, 0.5243], ["O", 0.3744, 0.873, 0.4172], ["O", 0.4432, 0.3955, 0.7036], ["O", 0.8605, 0.8771, 0.4296], ["O", 0.5203, 0.586, 0.8318], ["Si", 0.2606, 0.7509, 0.5001], ["O", 0.0129, 0.9249, 0.6516], ["O", 0.5497, 0.2337, 0.8298], ["Hf", 0.2715, 0.7398, 0.9331], ["Hf", 0.0734, 0.925, 0.5273], ["O", 0.1598, 0.3623, 0.8908], ["Hf", 0.2394, 0.0266, 0.7595], ["O", 0.4675, 0.8515, 0.8251], ["O", 0.2454, 0.7009, 0.4549], ["O", 0.5413, 0.2296, 0.9553], ["Hf", 0.3357, 0.987, 0.8538], ["O", 0.3077, 0.3883, 0.8189], ["O", 0.5503, 0.2185, 0.7402], ["Si", 0.8768, 0.3582, 0.9448], ["Si", 0.7576, 0.4736, 0.8785], ["O", 0.0899, 0.4797, 0.5709], ["Si", 0.2133, 0.4425, 0.55], ["Hf", 0.7743, 0.94, 0.7659], ["Si", 0.4115, 0.9757, 0.4995], ["O", 0.048, 0.1314, 0.6919], ["O", 0.5928, 0.5936, 0.9896], ["O", 0.9274, 0.3744, 0.6807], ["Hf", 0.4921, 0.4046, 0.8351], ["O", 0.2774, 0.9028, 0.4996], ["O", 0.9066, 0.4274, 0.5091], ["Si", 0.7239, 0.7399, 0.9082], ["O", 0.6602, 0.9829, 0.8206], ["Hf", 0.6258, 0.6103, 0.7716], ["Si", 0.4432, 0.6893, 0.7183], ["Si", 0.2184, 0.4813, 0.7934], ["Si", 0.6118, 0.8502, 0.8301], ["Hf", 0.5607, 0.1096, 0.7866], ["O", 0.3882, 0.4017, 0.4344], ["O", 0.1286, 0.1611, 0.7786], ["O", 0.1285, 0.7485, 0.5222], ["O", 0.2483, 0.4633, 0.7466], ["Si", 0.5597, 0.3587, 0.7301], ["O", 0.7658, 0.1158, 0.7756], ["O", 0.2562, 0.2181, 0.4686], ["O", 0.9716, 0.2141, 0.5327], ["O", 0.0267, 0.9816, 0.4725], ["O", 0.2089, 0.1091, 0.8603], ["O", 0.8446, 0.7709, 0.6232], ["O", 0.594, 0.9652, 0.7421], ["O", 0.81, 0.0077, 0.6237], ["O", 0.8022, 0.4584, 0.9685], ["Hf", 0.3733, 0.6935, 0.8334], ["O", 0.3696, 0.0341, 0.7189], ["O", 0.747, 0.4843, 0.5997], ["O", 0.7957, 0.5057, 0.8324], ["O", 0.6387, 0.3901, 0.8773], ["O", 0.0696, 0.2364, 0.6074], ["O", 0.421, 0.3431, 0.8894], ["O", 0.661, 0.777, 0.9503], ["O", 0.1978, 0.4923, 0.5051], ["O", 0.9856, 0.677, 0.7957], ["O", 0.2289, 0.6183, 0.8092], ["O", 0.9096, 0.874, 0.9849], ["O", 0.5448, 0.5227, 0.5307], ["Si", 0.0884, 0.198, 0.561], ["O", 0.7905, 0.5716, 0.7539], ["O", 0.856, 0.795, 0.9056], ["Hf", 0.2939, 0.4382, 0.9166], ["O", 0.2095, 0.9193, 0.9481], ["O", 0.0104, 0.336, 0.9636], ["Si", 0.3231, 0.2232, 0.512], ["O", 0.5462, 0.3547, 0.5852], ["O", 0.2401, 0.564, 0.961], ["O", 0.5104, 0.8769, 0.5086], ["O", 0.3443, 0.6057, 0.6944], ["O", 0.7932, 0.236, 0.4767], ["O", 0.889, 0.3311, 0.7569], ["Si", 0.907, 0.9004, 0.6174], ["Hf", 0.1454, 0.2624, 0.8414], ["O", 0.3241, 0.5953, 0.8891], ["O", 0.1284, 0.1325, 0.983], ["O", 0.719, 0.131, 0.8883], ["Hf", 0.0733, 0.2881, 0.6637], ["O", 0.8782, 0.9577, 0.7166], ["O", 0.3404, 0.4614, 0.5723], ["Si", 0.6912, 0.3528, 0.5912], ["Si", 0.8228, 0.324, 0.711], ["Si", 0.8557, 0.2958, 0.5172], ["O", 0.5345, 0.6018, 0.4528], ["O", 0.5563, 0.0204, 0.6672], ["O", 0.1117, 0.9361, 0.7283]]}, "structure_after_r2scan": {"lattice_angstrom": [[11.106, 0.0, 0.0], [0.0, 11.106, 0.0], [0.0, 0.0, 33.042]], "sites_fractional": [["Si", 0.9732, 0.9586, 0.4279], ["Ge", 0.2796, 0.2845, 0.4222], ["Si", 0.9726, 0.5046, 0.4177], ["Ge", 0.2641, 0.7514, 0.4083], ["Si", 0.464, 0.9759, 0.415], ["Ge", 0.7827, 0.2693, 0.4241], ["Si", 0.4829, 0.4991, 0.4227], ["Ge", 0.7437, 0.757, 0.4341], ["Si", 0.1212, 0.3855, 0.3807], ["Ge", 0.3752, 0.1335, 0.3759], ["Si", 0.1102, 0.8732, 0.3791], ["Ge", 0.3871, 0.6151, 0.3714], ["Si", 0.6223, 0.3779, 0.3836], ["Ge", 0.8895, 0.1185, 0.3831], ["Si", 0.6253, 0.8717, 0.3796], ["Ge", 0.856, 0.6412, 0.3769], ["Si", 0.0063, 0.2496, 0.339], ["Ge", 0.2411, 0.0005, 0.3375], ["Si", 0.9971, 0.7476, 0.3362], ["Ge", 0.2451, 0.4969, 0.335], ["Si", 0.5078, 0.2543, 0.3373], ["Ge", 0.7493, 0.0021, 0.339], ["Si", 0.5076, 0.7531, 0.3354], ["Ge", 0.7438, 0.498, 0.3375], ["Si", 0.1223, 0.125, 0.2941], ["Ge", 0.3778, 0.375, 0.2941], ["Si", 0.1223, 0.625, 0.2941], ["Ge", 0.3778, 0.875, 0.2941], ["Si", 0.6223, 0.125, 0.2941], ["Ge", 0.8778, 0.375, 0.2941], ["Si", 0.6223, 0.625, 0.2941], ["Ge", 0.8778, 0.875, 0.2941], ["Si", 0.0027, 0.0, 0.2521], ["Ge", 0.2472, 0.25, 0.2521], ["Si", 0.0027, 0.5, 0.2521], ["Ge", 0.2472, 0.75, 0.2521], ["Si", 0.5027, 0.0, 0.2521], ["Ge", 0.7472, 0.25, 0.2521], ["Si", 0.5027, 0.5, 0.2521], ["Ge", 0.7472, 0.75, 0.2521], ["Si", 0.1223, 0.375, 0.2101], ["Ge", 0.3778, 0.125, 0.2101], ["Si", 0.1223, 0.875, 0.2101], ["Ge", 0.3778, 0.625, 0.2101], ["Si", 0.6223, 0.375, 0.2101], ["Ge", 0.8778, 0.125, 0.2101], ["Si", 0.6223, 0.875, 0.2101], ["Ge", 0.8778, 0.625, 0.2101], ["Si", 0.0027, 0.25, 0.1681], ["Ge", 0.2472, 0.0, 0.1681], ["Si", 0.0027, 0.75, 0.1681], ["Ge", 0.2472, 0.5, 0.1681], ["Si", 0.5027, 0.25, 0.1681], ["Ge", 0.7472, 0.0, 0.1681], ["Si", 0.5027, 0.75, 0.1681], ["Ge", 0.7472, 0.5, 0.1681], ["Si", 0.1223, 0.125, 0.126], ["Ge", 0.3778, 0.375, 0.126], ["Si", 0.1223, 0.625, 0.126], ["Ge", 0.3778, 0.875, 0.126], ["Si", 0.6223, 0.125, 0.126], ["Ge", 0.8778, 0.375, 0.126], ["Si", 0.6223, 0.625, 0.126], ["Ge", 0.8778, 0.875, 0.126], ["Si", 0.9998, 0.0045, 0.0847], ["Ge", 0.254, 0.2443, 0.084], ["Si", 0.0038, 0.5012, 0.0833], ["Ge", 0.249, 0.7459, 0.0849], ["Si", 0.505, 0.9982, 0.0805], ["Ge", 0.7476, 0.2456, 0.0824], ["Si", 0.4995, 0.5017, 0.086], ["Ge", 0.7497, 0.7495, 0.0839], ["Si", 0.1329, 0.3769, 0.0439], ["Ge", 0.384, 0.1279, 0.0363], ["Si", 0.1237, 0.8774, 0.0458], ["Ge", 0.4053, 0.6503, 0.044], ["Si", 0.6091, 0.3692, 0.044], ["Ge", 0.8894, 0.1326, 0.0384], ["Si", 0.6208, 0.8607, 0.0385], ["Ge", 0.8879, 0.6344, 0.0401], ["Si", 0.046, 0.2372, 0.9994], ["Ge", 0.231, 0.0076, 0.0002], ["Si", 0.002, 0.7799, 0.9982], ["Ge", 0.2804, 0.5038, 0.01], ["Si", 0.4724, 0.2855, 0.9942], ["Ge", 0.7771, 0.9721, 0.0039], ["Si", 0.5624, 0.7314, 0.9829], ["Ge", 0.7286, 0.5136, 0.0112], ["O", 0.2896, 0.8208, 0.879], ["O", 0.203, 0.2666, 0.5448], ["O", 0.8616, 0.3982, 0.8986], ["O", 0.1375, 0.0526, 0.5544], ["O", 0.4239, 0.8257, 0.695], ["O", 0.4575, 0.032, 0.4603], ["Hf", 0.9016, 0.5206, 0.786], ["Hf", 0.7075, 0.0947, 0.657], ["Si", 0.2997, 0.4616, 0.7004], ["O", 0.4358, 0.7429, 0.9583], ["O", 0.913, 0.97, 0.7947], ["O", 0.3678, 0.071, 0.7973], ["O", 0.0121, 0.5797, 0.4562], ["Si", 0.9961, 0.9742, 0.6986], ["O", 0.0702, 0.4289, 0.8001], ["O", 0.0472, 0.8546, 0.86], ["O", 0.4204, 0.3071, 0.5187], ["Hf", 0.0406, 0.8411, 0.8009], ["O", 0.8029, 0.2273, 0.9514], ["Hf", 0.777, 0.6389, 0.5852], ["O", 0.5594, 0.6382, 0.7118], ["O", 0.7142, 0.0163, 0.9572], ["Hf", 0.9757, 0.8779, 0.9129], ["O", 0.7086, 0.2386, 0.6257], ["O", 0.6237, 0.7929, 0.8733], ["Si", 0.7857, 0.1031, 0.9258], ["O", 0.9131, 0.0422, 0.9136], ["O", 0.7073, 0.5867, 0.9023], ["O", 0.8971, 0.6479, 0.5443], ["O", 0.4415, 0.0651, 0.8846], ["O", 0.745, 0.2833, 0.5495], ["O", 0.2044, 0.3818, 0.6739], ["O", 0.4121, 0.6925, 0.7643], ["O", 0.9538, 0.2319, 0.8357], ["O", 0.215, 0.8986, 0.8002], ["O", 0.5418, 0.4348, 0.7712], ["Hf", 0.921, 0.1683, 0.7842], ["O", 0.7932, 0.1793, 0.7009], ["Hf", 0.5321, 0.6775, 0.5128], ["O", 0.3649, 0.3834, 0.9786], ["O", 0.648, 0.7122, 0.556], ["O", 0.6773, 0.3828, 0.7069], ["Si", 0.4718, 0.9623, 0.703], ["O", 0.8844, 0.3919, 0.4243], ["Hf", 0.5412, 0.2065, 0.8935], ["O", 0.6676, 0.781, 0.7929], ["Si", 0.4608, 0.4044, 0.5536], ["O", 0.073, 0.7597, 0.9537], ["O", 0.9625, 0.8917, 0.5746], ["O", 0.3671, 0.081, 0.5278], ["Hf", 0.0178, 0.5476, 0.5174], ["O", 0.359, 0.678, 0.5285], ["O", 0.3724, 0.8653, 0.418], ["O", 0.4316, 0.3974, 0.7005], ["O", 0.8554, 0.8774, 0.4285], ["O", 0.5017, 0.591, 0.8281], ["Si", 0.2556, 0.7363, 0.5022], ["O", 0.0086, 0.9047, 0.6557], ["O", 0.5264, 0.2359, 0.8283], ["Hf", 0.2748, 0.7499, 0.9353], ["Hf", 0.0689, 0.9105, 0.5283], ["O", 0.1515, 0.3708, 0.8897], ["Hf", 0.2262, 0.0341, 0.7585], ["O", 0.4507, 0.8532, 0.8257], ["O", 0.2501, 0.6879, 0.4565], ["O", 0.5305, 0.2328, 0.9537], ["Hf", 0.3161, 0.9901, 0.8525], ["O", 0.2916, 0.3876, 0.8174], ["O", 0.5317, 0.2198, 0.739], ["Si", 0.8722, 0.3524, 0.9447], ["Si", 0.7515, 0.4702, 0.8769], ["O", 0.0837, 0.4657, 0.5726], ["Si", 0.207, 0.4285, 0.5516], ["Hf", 0.7519, 0.9434, 0.7653], ["Si", 0.4038, 0.9626, 0.501], ["O", 0.042, 0.1172, 0.6931], ["O", 0.5995, 0.5907, 0.9907], ["O", 0.9191, 0.3655, 0.6798], ["Hf", 0.4779, 0.4093, 0.8333], ["O", 0.2693, 0.8891, 0.5013], ["O", 0.9069, 0.4123, 0.5087], ["Si", 0.7099, 0.7305, 0.9066], ["O", 0.6415, 0.9843, 0.8206], ["Hf", 0.6018, 0.616, 0.7687], ["Si", 0.4228, 0.6923, 0.7147], ["Si", 0.2046, 0.4809, 0.7913], ["Si", 0.5949, 0.8509, 0.8303], ["Hf", 0.5443, 0.1135, 0.7858], ["O", 0.3861, 0.3968, 0.4364], ["O", 0.109, 0.1636, 0.7778], ["O", 0.1212, 0.7332, 0.5225], ["O", 0.2389, 0.4617, 0.7449], ["Si", 0.5462, 0.359, 0.7277], ["O", 0.7425, 0.1194, 0.7752], ["O", 0.2532, 0.2088, 0.4692], ["O", 0.9637, 0.1988, 0.5339], ["O", 0.021, 0.9712, 0.4741], ["O", 0.1938, 0.1163, 0.8591], ["O", 0.8412, 0.7539, 0.6258], ["O", 0.5712, 0.9661, 0.7414], ["O", 0.8108, 0.9917, 0.6259], ["O", 0.8124, 0.4578, 0.9702], ["Hf", 0.3526, 0.6973, 0.8329], ["O", 0.3494, 0.0351, 0.7155], ["O", 0.7424, 0.4687, 0.6007], ["O", 0.8049, 0.5137, 0.834], ["O", 0.633, 0.3884, 0.8703], ["O", 0.0625, 0.2204, 0.6082], ["O", 0.4131, 0.3537, 0.8888], ["O", 0.6664, 0.7727, 0.9506], ["O", 0.194, 0.4805, 0.5069], ["O", 0.9732, 0.6845, 0.7872], ["O", 0.2142, 0.6177, 0.8071], ["O", 0.9015, 0.8774, 0.9811], ["O", 0.5358, 0.5085, 0.5333], ["Si", 0.0815, 0.1833, 0.5616], ["O", 0.7666, 0.5718, 0.7537], ["O", 0.8442, 0.7774, 0.8992], ["Hf", 0.2846, 0.4464, 0.9164], ["O", 0.2524, 0.9201, 0.9558], ["O", 0.0078, 0.322, 0.9608], ["Si", 0.3164, 0.2102, 0.5132], ["O", 0.5415, 0.3387, 0.5873], ["O", 0.2346, 0.5718, 0.9617], ["O", 0.5014, 0.8627, 0.5101], ["O", 0.3256, 0.6046, 0.6913], ["O", 0.793, 0.2234, 0.4755], ["O", 0.872, 0.3345, 0.756], ["Si", 0.906, 0.8821, 0.62], ["Hf", 0.1289, 0.27, 0.841], ["O", 0.3177, 0.5984, 0.8874], ["O", 0.1324, 0.1294, 0.9832], ["O", 0.7011, 0.1337, 0.8883], ["Hf", 0.0633, 0.2755, 0.6638], ["O", 0.8562, 0.9546, 0.715], ["O", 0.3333, 0.4429, 0.575], ["Si", 0.6875, 0.3381, 0.5908], ["Si", 0.8105, 0.321, 0.7098], ["Si", 0.8514, 0.2826, 0.5166], ["O", 0.5317, 0.5938, 0.4553], ["O", 0.547, 0.0196, 0.6661], ["O", 0.0846, 0.9251, 0.7355]]}, "definitions": "The barrier for holes is the channel's valence edge less the insulator's, and that for electrons is the insulator's conduction edge less the channel's. By our own rule, the glass's valence edge passes over one filled level for every 20 anions, which in oxides usually puts it 0.2 to 0.7 eV under the highest, and with nitrogen can put it further. Its conduction edge passes over up to as many empty levels that are spread over fewer than ten atoms.", "run_times": ["r²SCAN and HSE06 on the channel's crystal in our DFT code (8 atoms): 40 s on 16 vCPUs (AMD EPYC).", "melt, quench and vibrations of the glass with PET-MAD, 6 runs (108 atoms): 848 to 2,033 s each on 4 vCPUs (AMD EPYC, Intel Xeon).", "r²SCAN relaxation of the glass in our DFT code, 6 runs (108 atoms): 125 to 521 s each on 16 vCPUs (AMD EPYC, Intel Xeon).", "levels of the glass in our DFT code, once with HSE06 and twice with dielectric-dependent PBE0, 6 runs (108 atoms): 339 to 556 s each on 16 vCPUs (AMD EPYC).", "melt and quench of the insulator on the channel with PET-MAD, 10 runs (230 atoms): 612 to 1,210 s each on 16 vCPUs (AMD EPYC, Intel Xeon).", "r²SCAN relaxation of the stack in our DFT code, 10 runs (230 atoms): 181 to 719 s each on 16 vCPUs (AMD EPYC, Intel Xeon)."]}